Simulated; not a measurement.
{"formula": "SrZn3Al2", "space_group": "P6/mmm", "property": "Bader charges", "method": {"name": "r²SCAN, with Bader's analysis of the density", "program": "our DFT code", "known_error": "In our tests on over 100 crystals, our DFT code's and VASP's mean charges of an element differed by 0.01 e in the median, and by about 0.3 e at most, in perchlorates, where our DFT code's match a calculation with all the electrons."}, "notes": ["A Bader charge is not an oxidation state: in a salt it's usually smaller, and in an alloy it also counts how the atoms share the space.", "Our own script averages the atoms' charges, and gives any maximum of the density on a bond between two like atoms of a non-metal or metalloid to those atoms.", "Electrons between the atoms, as in an electride, count as an atom's unless the density has a maximum there."], "structure": {"cell": {"a": 5.644, "c": 4.125}, "sites": [["Sr", "1a", 0, 0, 0], ["Zn", "3g", 0.5, 0, 0.5], ["Al", "2c", "1/3", "2/3", 0]], "relaxed_in": "r²SCAN", "starting_structure": "a calculated one from the Alexandria database"}, "values": {"mean_charges_e": {"Sr": 1.28, "Zn": -0.85, "Al": 0.64}, "mean_basin_volumes_Å3": {"Sr": 19.2, "Zn": 21.8, "Al": 14.6}}, "ground_state": {"method": "r²SCAN", "program": "our DFT code", "energy_above_hull_meV_per_atom": 105, "magnetic_order": "none"}, "run_times": {"this_property": ["Our DFT code, r²SCAN single point with Bader charges (6 atoms, 972 k-points): 18 s on 4 vCPUs (Intel Xeon)."]}}